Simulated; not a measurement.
{"formula": "ZrRh4Si2", "space_group": "Pnma", "property": "relaxed structure and formation energy", "method": {"name": "r²SCAN", "program": "dft", "known_error": "On alloys and other crystals with few anions or none in our tests, it missed measured formation enthalpies by 0.05 eV per atom and volumes by 1.5% on average. Its competing phases and elements may have used any of our builds. Put on one zero, their energies agreed within 0.13 meV per atom in nine of ten, but about one magnetic run in fifty ended in another state."}, "notes": ["A learned potential took the relaxation's first steps, and DFT finished it. No distortion of lower symmetry was looked for, except any that an order of spins or orbitals brings, so the crystal may be unstable against one.", "The hull is built from a list of measured and predicted phases of these elements, in the same method. Most of those were relaxed by a learned potential and then loosely by DFT, which in a few left the potential's cell as it was.", "In our tests the cohesive energies of 22 transition metals missed by 0.4 eV per atom on average, and a compound carries its elements' errors in proportion.", "The states at the Fermi level are averaged over about 0.1 eV.", "A label such as Rh1 counts that element's sites, in the structure's order.", "The formation energy is relative to ω-Zr (lower in r²SCAN than its usual form), fcc Rh and diamond Si.", "Our list of phases has no other structure of this formula, so none was compared."], "structure": {"cell": {"a": 11.172, "b": 4.044, "c": 8.816}, "sites": [["Zr", "4c", 0.1749, 0.25, 0.1459], ["Rh", "4c", 0.1591, 0.25, 0.4914], ["Rh", "4c", 0.2349, 0.25, 0.8059], ["Rh", "4c", 0.4409, 0.25, 0.171], ["Rh", "4c", 0.5008, 0.25, 0.6142], ["Si", "4c", 0.3617, 0.25, 0.4142], ["Si", "4c", 0.4418, 0.25, 0.8828]], "relaxed_in": "r²SCAN", "before_relaxation": {"source": "a guess, made by putting other elements into another crystal's structure, and relaxing or resizing it with learned potentials", "space_group": "Pnma", "cell": {"a": 11.14, "b": 4.047, "c": 8.808}, "sites": [["Zr", "4c", 0.1783, 0.25, 0.1384], ["Rh", "4c", 0.1595, 0.25, 0.4888], ["Rh", "4c", 0.2334, 0.25, 0.8024], ["Rh", "4c", 0.4418, 0.25, 0.171], ["Rh", "4c", 0.4994, 0.25, 0.6135], ["Si", "4c", 0.3614, 0.25, 0.4122], ["Si", "4c", 0.4406, 0.25, 0.8825]]}}, "values": {"formation_energy_eV_per_atom": -0.997, "energy_above_hull_meV_per_atom": 0, "cohesive_energy_eV_per_atom": 6.25, "band_gap_eV": 0.0, "states_at_fermi_level_per_eV_per_atom": 0.45, "unenhanced_sommerfeld_coefficient_mJ_per_K2_per_mol_of_atoms": 1.05, "density_g_per_cm3": 9.32, "volume_Å3_per_atom": 14.23, "magnetic_order": "none", "dimensions_of_bonding": 3, "is_polar": false, "nearest_neighbours_Å": {"Rh–Si": 2.32, "Zr–Rh": 2.66}, "neighbours": {"Zr": "11 Rh at 2.66 to 3.07 Å and 5 Si (2 at 2.90, 1 at 3.15 and 2 at 3.19 Å)", "Rh1": "4 Si (1 at 2.36, 2 at 2.51 and 1 at 2.67 Å), 6 Rh at 2.80 to 2.90 Å and 3 Zr (1 at 3.05 and 2 at 3.06 Å)", "Rh2": "3 Si (1 at 2.41 and 2 at 2.48 Å), 3 Zr (2 at 2.66 and 1 at 3.07 Å) and 6 Rh at 2.71 to 3.06 Å", "Rh3": "4 Si (1 at 2.32, 2 at 2.46 and 1 at 2.54 Å), 7 Rh at 2.80 to 3.06 Å and 2 Zr at 2.98 and 3.07 Å", "Rh4": "4 Si (1 at 2.35, 1 at 2.46 and 2 at 2.55 Å), 5 Rh (1 at 2.71 and 4 at 2.85 Å) and 3 Zr (2 at 2.83 and 1 at 3.01 Å)", "Si1": "7 Rh at 2.32 to 2.55 Å and 3 Zr (2 at 2.90 and 1 at 3.15 Å)", "Si2": "8 Rh at 2.41 to 2.67 Å [cube]"}, "shortest_distances_of_other_pairs_Å": {"Si–Si": 3.17}, "lowest_mixture_of_other_formulas": [{"formula": "ZrRh6Si4", "space_group": "P-6m2", "share_of_atoms": 0.673, "formation_energy_eV_per_atom": -0.972, "structure_is_from": "Alexandria"}, {"formula": "Zr2Rh5Si", "space_group": "Pbam", "share_of_atoms": 0.327, "formation_energy_eV_per_atom": -0.973, "structure_is_by_analogy": true}], "energy_above_that_mixture_meV_per_atom": -25}, "notes_on_the_results": {"notes": ["The relaxed crystal is itself among the listed phases, one built by analogy with a form of TmRh₄Ge₂.", "No lower state came from starting with parallel spins."]}, "run_times": {"relaxation_and_ground_state": ["The learned potential PET-MAD, first guess at the structure, which DFT may not use (28 atoms): 14 s on 4 vCPUs (AMD EPYC).", "r²SCAN single point (28 atoms, 24 k-points, spin-polarised): 38 s on 4 vCPUs (Intel Xeon).", "r²SCAN single point, 4 runs (28 atoms): from 5 s (84 k-points, light settings) to 38 s (216 k-points) on 16 vCPUs, summing to 98 s.", "r²SCAN relaxation (28 atoms, 120 k-points, 6 steps): 44 s on 16 vCPUs (Intel Xeon).", "r²SCAN single point with band energies (28 atoms, 120 k-points, bands at 135 k-points): 24 s on 16 vCPUs (AMD EPYC).", "Together these used 48 vCPU-minutes."]}}